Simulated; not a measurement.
{"formula": "CaSiN2", "space_group": "Pbca", "property": "relaxed structure and ground state", "method": {"name": "MS2", "program": "VASP 6.6.1", "in_general": "The crystal is relaxed with density functional theory in VASP, a plane-wave PAW code, using MS2, a meta-GGA functional, with spin. DFT starts from a learned potential's guess (PET-MAD or PET-OMat) where that lies near the starting structure, and from the starting structure too where the guess goes far. A few collinear magnetic orders are tried wherever a moment survives, and the relaxation keeps the starting symmetry unless such an order lowers it. All this is at 0 K, for perfectly ordered crystals, without zero-point energy, spin–orbit coupling, a Hubbard U or long-range dispersion forces. VASP gives the energies, forces and stresses, and our own optimiser moves the atoms and the cell, with the stress corrected for the finite cutoff. In our tests, runs on one structure settled in states up to 0.17 eV per atom apart, and volumes were up to 8% too small."}, "values": {"volume_Å3_per_atom": 12.03, "density_g_per_cm3": 3.32, "formation_energy_eV_per_atom": -1.277, "band_gap_eV": 3.82, "least_direct_gap_eV": 3.82, "magnetic_order": "none"}, "structure": {"cell": {"a": 5.108, "b": 10.172, "c": 14.817}, "sites": [["Ca", "8c", 0.1518, 0.226, 0.1876], ["Ca", "8c", 0.2408, 0.5095, 0.5652], ["Si", "8c", 0.1828, 0.2303, 0.4373], ["Si", "8c", 0.2274, 0.5162, 0.812], ["N", "8c", 0.0955, 0.5231, 0.2155], ["N", "8c", 0.1505, 0.7242, 0.0358], ["N", "8c", 0.1967, 0.5731, 0.4091], ["N", "8c", 0.2213, 0.18, 0.8381]], "relaxed_in": "MS2", "starting_structure": "a measured one from the Crystallography Open Database", "before_relaxation": {"space_group": "Pbca", "cell": {"a": 5.123, "b": 10.207, "c": 14.823}, "sites": [["Ca", "8c", 0.1538, 0.2259, 0.1876], ["Ca", "8c", 0.2414, 0.5097, 0.565], ["Si", "8c", 0.1828, 0.23, 0.4372], ["Si", "8c", 0.2265, 0.5166, 0.8121], ["N", "8c", 0.0949, 0.5226, 0.2155], ["N", "8c", 0.1495, 0.7239, 0.0354], ["N", "8c", 0.1972, 0.5732, 0.409], ["N", "8c", 0.2238, 0.1798, 0.8382]]}}, "measured": ["Measured at 150 K: a = 5.123 Å, b = 10.207 Å and c = 14.823 Å (Gál et al., Inorganic Chemistry, 2004; COD 4311197). The relaxed volume is 0.7% smaller. In the measured cell, the relaxed fractional coordinates put every atom within 0.02 Å of its measured place."], "notes_on_the_results": {"notes": ["Relaxed CaSiN₂: space group Pbca, 64 atoms in the primitive cell, 12.03 Å³ per atom, 3.32 g/cm³", "Neighbours: Ca1 has 8 N at 2.43 to 3.09 Å, 2 Si at 3.03 and 3.10 Å and 1 Ca at 3.04 Å [2 more N at 3.69 to 3.71 Å]. Ca2 has 6 N (4 at 2.40 to 2.48 and 2 at 2.78 to 3.02 Å) and 1 Si at 2.96 Å [1 more N at 3.26 Å]. Si1 and Si2 have 4 N at 1.73 to 1.76 Å [SiN₄ tetrahedron, angles 104 to 121°]. N1 and N3 have 2 Si at 1.74 to 1.76 Å (126 to 129° apart) and 4 Ca (2 at 2.40 to 2.47 and 2 at 2.76 to 3.06 Å). N2 and N4 have 2 Si at 1.73 to 1.75 Å (131 to 135° apart) and 3 Ca (2 at 2.43 to 2.48 and 1 at 2.78 to 3.09 Å). The shortest Si–Si distance is 3.13 Å.", "Formation energy: −1.277 eV per atom, from fcc Ca (space group Fm-3m), Si (space group Fd-3m) and N₂ molecules.", "Magnetism: no moments survive from a start with parallel spins.", "Band gap (MS2): 3.82 eV, direct, at Γ."]}, "run_times": {"this_calculation": ["The learned potential PET-MAD, first guess at the structure, which DFT may not use (64 atoms): 13 s on 4 vCPUs (Intel Xeon).", "VASP, MS2 single point (64 atoms, 6 k-points, spin-polarised, light settings): 56 min on 4 vCPUs (AMD EPYC).", "VASP, MS2 single point (64 atoms, 30 k-points): 16 min on 16 vCPUs (AMD EPYC).", "The learned potential PET-OMat, finite-difference Hessian to precondition DFT's relaxation (64 atoms): 15 s on 4 vCPUs (AMD EPYC).", "VASP, MS2 relaxation (64 atoms, 6 k-points, 4 steps): 16 min on 16 vCPUs (AMD EPYC).", "VASP, MS2 single point with band energies (64 atoms, 16 k-points, bands at 47 k-points): 61 min on 16 vCPUs (AMD EPYC).", "Together these used 29 vCPU-hours."]}}